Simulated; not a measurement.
{"formula": "Fe2Ni3Rh", "space_group": "Cmmm", "property": "magnetic moments under pressure", "method": {"name": "r²SCAN, from cells of slightly less and more volume with the shape and atoms relaxed, at 0 K", "program": "dft", "known_error": "In our tests of r²SCAN on three strongly magnetic metals, the net moment's fall with pressure was within 12% of the measured one in two of them, but three times too small in YFe₂, and in 29 crystals whose d ln m/d ln V was 1 or more, another meta-GGA found no magnetic order in half, and typically differed by a factor of two in the rest."}, "notes": ["The remaining notes are on the crystal's structure and ground state.", "r²SCAN puts the magnetic metals Cr, Fe and Co too low in energy beside many of their compounds, so one that has been made can seem unstable, most of all where that element is among its competing phases.", "r²SCAN can give a metal moments that are too large, or that the real one lacks, and can choose the wrong order."], "caution": "The crystal's structure or ground state is in some doubt; see the notes after the results.", "values": {"log_moment_slope_with_log_volume": 0.69, "hydrostatic_bulk_modulus_GPa": 201}, "structure": {"cell": {"a": 3.609, "b": 10.78, "c": 3.601}, "sites": [["Fe", "4i", 0, 0.3343, 0], ["Ni", "2c", 0.5, 0, 0.5], ["Ni", "4j", 0, 0.1687, 0.5], ["Rh", "2a", 0, 0, 0]], "relaxed_in": "r²SCAN", "starting_structure": "a calculated one from the Alexandria database"}, "ground_state": {"method": "r²SCAN", "program": "dft", "energy_above_hull_meV_per_atom": 48, "magnetic_order": "ferromagnetic"}, "notes_on_the_results": {"notes": ["With 2% less and more volume (steps of 0.02 in ln V), and the shape and atoms relaxed, in the same magnetic order, the pressure changes by +4.20 and −3.83 GPa, which is a bulk modulus of 201 GPa. Each 1% of volume changes a by 0.37%, b by 0.39% and c by 0.25%.", "The integral of the spin density's size, which is 1.75 μB per atom, changes by −1.40% when squeezed and by +1.36% when stretched, so d ln m/d ln V is 0.69. The net moment changes by −0.123 and +0.119 μB per formula unit.", "The remaining notes are on the crystal's structure and ground state.", "The ground state leaves out spin–orbit coupling, which is strong on Rh, and can change or remove the moments, and with them the order and any gap."]}, "run_times": {"this_property": ["r²SCAN relaxation in a fixed cell, 8 runs (6 atoms, 1,344 k-points, spin-polarised): from 17 s (1 step) to 31 s (4 steps) on 16 vCPUs (AMD EPYC), summing to 3.3 min."]}}